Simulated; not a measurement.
{"subject": "A step of wet etching: the Si–O bond of Si(OSiH₃)₂(OH)–OSiH₃, attacked in water by OH⁻ with N(CH₃)₄⁺, with 3 further water molecules", "context": "The cluster is a free molecule that stands for one site of SiO₂, with no lattice to hold it. The etchant is met in concentrated TMAH. Clusters and etchants are crossed systematically, so this needn't be a workable etch, and one step's rate isn't a film's etch rate.", "cluster_smiles": "O[Si:1](O[SiH3])(O[SiH3])[O:2][SiH3]", "etchant_smiles": "[OH-:3].C[N+](C)(C)C", "numbered_atoms": "1 is the centre, 2 leaves it, and 3 or an atom like it attacks. Protons on N, O, S and halogens are free to move, so the names are of the starting forms.", "total_charge": 0, "method": {"search": "A learned potential (OrbMol-v2), with a correction for the solvent that we fitted to DFT, searched at random for the complexes, intermediates and saddles, with protons passing directly or by way of the other molecules. It kept only paths on which the named etchant breaks the named bond, though a water may bind the centre too, and which leave the cluster's other bonds whole. So an attack by another of the molecules, on another bond or on a capping group may be faster. Most of that search ran on a quicker network that we taught to copy the potential, which then refined the lowest. All structures are closed shells, so no path by way of radicals, or of the solid's own electrons and holes, was searched.", "structures_and_vibrations": "B3LYP-D4 in PySCF, in a C-PCM continuum of water with SMD's radii (but at least 2 Å for metals), then converged the lowest candidates, followed each saddle downhill to both its ends by relaxations in short steps, and gave the vibrations, by differences of its forces. Its basis is def2-SVP on H to F, and def2-TZVP on heavier atoms without the main groups' f functions, with diffuse functions on N, chalcogens and halogens. Every structure, vibration and energy here is from DFT or beyond. ", "energies": "Final energies are single points by PySCF, in the def2-TZVPD basis with density fitting, in SMD's continuum of water at 25 °C, with SMD18's radii for Br and I and at least 2 Å for each metal. Elements past Kr have def2's scalar-relativistic core potentials, and there is no other relativity, no spin–orbit coupling and no counterpoise correction. The second continuum is C-PCM, with 1.2 times the van der Waals radii (1.32 Å for H, and at least 2.4 Å for metals) and no surface tensions. The values in a vacuum are on the same structures. There most ions with two or more negative charges don't bind their last electrons, which only the basis holds in. CCSD(T) is a composite estimate of its basis limit in a vacuum, with ωB97M-V's solvation energy added: Hartree–Fock in quadruple zeta, MP2's correlation extrapolated from triple and quadruple zeta (both by PySCF), and Psi4's DLPNO-CCSD(T) less its local MP2 in triple zeta, with its normal cut-offs, but for a tight one on pairs and looser ones on triples. The bases are jun-cc-pV(n+d)Z for H, B to F and Al to Cl, cc-pwCVnZ for the d block, and aug-cc-pwCVnZ less its highest diffuse shell for the heavier p block, with core potentials from Cu on. The d block's outer cores and the heavier p block's d shells are correlated, and other cores are frozen. On 14 small reactions of ours, the local approximation was 0.014 eV (0.6% of their mean size) from canonical CCSD(T) on average, and at most 0.04 eV (3%), and bound every complex a little too weakly.", "charges_and_bond_orders": "Charges, Wiberg's bond orders (both in intrinsic atomic orbitals) and frontier levels are ωB97M-V's in SMD. Atoms are numbered by their lines in that point's own structure, and angles are in degrees.", "free_energies": "A free energy adds to each method's energy the zero-point and thermal terms of a rigid rotor and harmonic oscillator, with Grimme's free-rotor entropy for soft modes, at 1 mol/L. Each state is the lowest arrangement that was found for it, with no symmetry number or entropy of conformers, so values are for one bond. Changes of conformer and of hydrogen bonds, the moves of protons away from an intermediate's centre or within the reactants' and products' complexes, and a metal's uptake of water are all taken to be fast.", "barriers_and_rates": "The barrier is the largest rise in free energy along the path, from the separate reactants, their complex, or any intermediate that is reached before that rise's top. B3LYP-D4, with estimated thermal terms, judges which minima off the path are so reached. But where such a minimum seemed deep enough to raise the barrier, and its way in lay within about 30 kJ/mol of that top, ωB97M-V at 25 °C settles it for all methods. Every method's barrier is along the path that is lowest by ωB97M-V, which needn't be its own lowest. Rates are Eyring's, with no tunnelling or recrossing. The continuum is that of pure water at 25 °C at every temperature, which is a rough stand-in for a hot or concentrated bath, and its own entropy is counted in the energy. Bringing molecules together costs a gas's entropy here, so a barrier from the separate reactants probably grows too fast with temperature, by roughly 15 kJ/mol in 100 K, and these rates give no reliable activation energy."}, "known_errors": "These calculations missed their check against measurements, in every method. On 31 measured rates of molecules in water, ωB97M-V's barriers are 13 kJ/mol (17%) off on average, which is over a hundredfold in rate. It orders 49 of 53 clearly different pairs of molecules' rates rightly, but its differences are about as far off as the measured ones are large. Against 19 etch rates of Si, Ge and their compounds, each taken as one site's barrier, it's 27 kJ/mol (30%) off, and orders only 16 of 21 clear pairs rightly, so it doesn't predict selectivities. Its 22 activation energies are 30 kJ/mol (51%) too low on average. No molecule tested an oxidation, fluoride's attack on Si, or any bond of Si or Ge but Si–O, and nothing tested HfO₂, ZrO₂, a low-k film or any III–V compound but AlN. For Si–O bonds, ωB97M-V's barriers are 13 kJ/mol (19%) too high on average for four methylsiloxanes with H₃O⁺ and OH⁻, but 30 (30%) too low against six etch rates of silica. Water's own path also runs in such a bath, so a barrier above water's doesn't mean that this etchant slows the step. In our own tests, three new searches in place of the one, with an earlier and less thorough way of following them up, moved 102 barriers by 4 kJ/mol (6%) on average, 13 of them by over 10, and by at most 26. Converging and vibrating the structures again in a triple-zeta basis on every atom moved 21 smaller cases' barriers by 1.2 kJ/mol (1.4%) on average, and by at most 4. The forces leave out the grid's response. Adding it, on a finer grid, moved 34 structures' free energies by 0.3 kJ/mol on average (0.4% of a typical barrier), and by at most 3.", "separate_reactants": {"about": "The zero of every level is the cluster alone at 1 mol/L, and the etchant together with its waters at 1 mol/L, each in the continuum. That leaves out the coming together of C₄H₁₂N⁺ and OH⁻ from a dilute bath, whose free energy is +6 kJ/mol by ωB97M-V at 1 mol/L, from three waters round each.", "cluster": {"centre": "Si2", "centre's_charge": 1.96, "centre's_neighbours": [{"atoms": "Si2–O7", "group": "O(Si), which leaves", "length_ang": 1.622, "bond_order": 0.72, "charge": -1.02, "hydrogen_bonds_accepted": 0}, {"atoms": "Si2–O1", "group": "OH", "length_ang": 1.63, "bond_order": 0.76, "charge": -0.91, "hydrogen_bonds_accepted": 0, "angle_from_the_leaving_atom": 111}, {"atoms": "Si2–O3", "group": "O(Si)", "length_ang": 1.622, "bond_order": 0.72, "charge": -1.02, "hydrogen_bonds_accepted": 0, "angle_from_the_leaving_atom": 109}, {"atoms": "Si2–O5", "group": "O(Si)", "length_ang": 1.616, "bond_order": 0.73, "charge": -1.02, "hydrogen_bonds_accepted": 0, "angle_from_the_leaving_atom": 110}], "highest_filled_eV": -11.045, "lowest_empty_eV": 0.694}, "etchant_with_its_waters": {"molecules": "C₄H₁₂N⁺ + OH⁻ + 3 H₂O", "highest_filled_eV": -9.823}}, "mechanism": "associative: the centre takes a new group, and the bond breaks afterwards", "lowest_path_found": [{"point": "the reactants' complex", "molecules": "Si₄H₉O₄⁻ + C₄H₁₂N⁺ + 4 H₂O", "free_energy_at_25_C_kJ_per_mol": {"ωB97M-V": -26.7, "PBE0-D3(BJ)": -26.0, "r²SCAN-D4": -27.4, "LC-ωPBE-D3(BJ)": -24.5, "ωB97M-V in C-PCM": -31.6}, "energy_without_thermal_terms_by_ωB97M-V_kJ_per_mol": -96.8, "centre": "Si2", "centre's_charge": 1.87, "centre's_neighbours": [{"atoms": "Si2–O7", "group": "O(Si), which leaves", "length_ang": 1.645, "bond_order": 0.69, "charge": -1.02, "hydrogen_bonds_accepted": 0}, {"atoms": "Si2–O1", "group": "O", "length_ang": 1.581, "bond_order": 0.94, "charge": -1.03, "hydrogen_bonds_accepted": 3, "angle_from_the_leaving_atom": 113}, {"atoms": "Si2–O3", "group": "O(Si)", "length_ang": 1.641, "bond_order": 0.69, "charge": -1.02, "hydrogen_bonds_accepted": 0, "angle_from_the_leaving_atom": 105}, {"atoms": "Si2–O5", "group": "O(Si)", "length_ang": 1.644, "bond_order": 0.68, "charge": -1.02, "hydrogen_bonds_accepted": 0, "angle_from_the_leaving_atom": 107}]}, {"point": "saddle 1", "what": "Between the two ends of its descents, Si2–O9 forms and H18 moves from O9 to O1.", "unstable_mode_per_cm": "186i", "that_mode_mostly_changes": ["Si2–O9"], "free_energy_at_25_C_kJ_per_mol": {"ωB97M-V": 37.3, "PBE0-D3(BJ)": 43.0, "r²SCAN-D4": 38.1, "LC-ωPBE-D3(BJ)": 41.7, "ωB97M-V in C-PCM": 35.7}, "energy_without_thermal_terms_by_ωB97M-V_kJ_per_mol": -44.7, "centre": "Si2", "centre's_charge": 1.88, "centre's_neighbours": [{"atoms": "Si2–O7", "group": "O(Si), which leaves", "length_ang": 1.669, "bond_order": 0.65, "charge": -1.02, "hydrogen_bonds_accepted": 0}, {"atoms": "Si2–O1", "group": "OH", "length_ang": 1.648, "bond_order": 0.75, "charge": -0.91, "hydrogen_bonds_accepted": 0, "angle_from_the_leaving_atom": 99}, {"atoms": "Si2–O3", "group": "O(Si)", "length_ang": 1.631, "bond_order": 0.7, "charge": -1.01, "hydrogen_bonds_accepted": 0, "angle_from_the_leaving_atom": 101}, {"atoms": "Si2–O5", "group": "O(Si)", "length_ang": 1.635, "bond_order": 0.71, "charge": -1.0, "hydrogen_bonds_accepted": 0, "angle_from_the_leaving_atom": 100}, {"atoms": "Si2–O9", "group": "OH", "length_ang": 2.407, "bond_order": 0.19, "charge": -0.89, "hydrogen_bonds_accepted": 2, "angle_from_the_leaving_atom": 176}]}, {"point": "intermediate 1", "what": "an adduct", "molecules": "Si₄H₁₁O₅⁻ + C₄H₁₂N⁺ + 3 H₂O", "free_energy_at_25_C_kJ_per_mol": {"ωB97M-V": -9.9, "PBE0-D3(BJ)": -1.0, "r²SCAN-D4": -5.3, "LC-ωPBE-D3(BJ)": -4.5, "ωB97M-V in C-PCM": -16.1}, "energy_without_thermal_terms_by_ωB97M-V_kJ_per_mol": -102.4, "centre": "Si2", "centre's_charge": 1.84, "centre's_neighbours": [{"atoms": "Si2–O7", "group": "O(Si), which leaves", "length_ang": 1.681, "bond_order": 0.65, "charge": -1.0, "hydrogen_bonds_accepted": 0}, {"atoms": "Si2–O1", "group": "OH", "length_ang": 1.696, "bond_order": 0.66, "charge": -0.87, "hydrogen_bonds_accepted": 1, "angle_from_the_leaving_atom": 121}, {"atoms": "Si2–O3", "group": "O(Si)", "length_ang": 1.747, "bond_order": 0.55, "charge": -1.02, "hydrogen_bonds_accepted": 0, "angle_from_the_leaving_atom": 92}, {"atoms": "Si2–O5", "group": "O(Si)", "length_ang": 1.791, "bond_order": 0.52, "charge": -1.01, "hydrogen_bonds_accepted": 1, "angle_from_the_leaving_atom": 90}, {"atoms": "Si2–O16", "group": "OH", "length_ang": 1.697, "bond_order": 0.67, "charge": -0.87, "hydrogen_bonds_accepted": 1, "angle_from_the_leaving_atom": 118}]}, {"point": "saddle 2", "what": "Between the two ends of its descents, Si2–O7 breaks.", "unstable_mode_per_cm": "162i", "that_mode_mostly_changes": ["Si2–O7"], "free_energy_at_25_C_kJ_per_mol": {"ωB97M-V": 14.2, "PBE0-D3(BJ)": 20.7, "r²SCAN-D4": 14.2, "LC-ωPBE-D3(BJ)": 22.0, "ωB97M-V in C-PCM": 7.5}, "energy_without_thermal_terms_by_ωB97M-V_kJ_per_mol": -70.7, "centre": "Si2", "centre's_charge": 1.88, "centre's_neighbours": [{"atoms": "Si2–O7", "group": "O(Si), which leaves", "length_ang": 2.329, "bond_order": 0.22, "charge": -1.03, "hydrogen_bonds_accepted": 2}, {"atoms": "Si2–O1", "group": "OH", "length_ang": 1.653, "bond_order": 0.74, "charge": -0.9, "hydrogen_bonds_accepted": 0, "angle_from_the_leaving_atom": 80}, {"atoms": "Si2–O3", "group": "O(Si)", "length_ang": 1.679, "bond_order": 0.63, "charge": -1.03, "hydrogen_bonds_accepted": 0, "angle_from_the_leaving_atom": 176}, {"atoms": "Si2–O5", "group": "O(Si)", "length_ang": 1.648, "bond_order": 0.67, "charge": -1.01, "hydrogen_bonds_accepted": 0, "angle_from_the_leaving_atom": 81}, {"atoms": "Si2–O9", "group": "OH", "length_ang": 1.639, "bond_order": 0.76, "charge": -0.91, "hydrogen_bonds_accepted": 0, "angle_from_the_leaving_atom": 84}]}, {"point": "the products' complex", "molecules": "Si₃H₈O₄ + C₄H₁₂N⁺ + SiH₃O⁻ + 3 H₂O", "free_energy_at_25_C_kJ_per_mol": {"ωB97M-V": -15.6, "PBE0-D3(BJ)": -21.4, "r²SCAN-D4": -23.8, "LC-ωPBE-D3(BJ)": -12.5, "ωB97M-V in C-PCM": -25.0}, "energy_without_thermal_terms_by_ωB97M-V_kJ_per_mol": -96.4, "centre": "Si2", "centre's_charge": 1.91, "centre's_neighbours": [{"atoms": "Si2–O7", "group": "O(Si), which leaves", "length_ang": 3.695, "bond_order": 0, "charge": -1.02, "hydrogen_bonds_accepted": 3}, {"atoms": "Si2–O1", "group": "OH", "length_ang": 1.63, "bond_order": 0.78, "charge": -0.94, "hydrogen_bonds_accepted": 0}, {"atoms": "Si2–O3", "group": "O(Si)", "length_ang": 1.626, "bond_order": 0.72, "charge": -1.01, "hydrogen_bonds_accepted": 0}, {"atoms": "Si2–O5", "group": "O(Si)", "length_ang": 1.649, "bond_order": 0.67, "charge": -1.02, "hydrogen_bonds_accepted": 1}, {"atoms": "Si2–O9", "group": "OH", "length_ang": 1.612, "bond_order": 0.81, "charge": -0.95, "hydrogen_bonds_accepted": 0}]}], "barrier": {"at_25_C_kJ_per_mol": {"ωB97M-V": 64.0, "PBE0-D3(BJ)": 69.0, "r²SCAN-D4": 65.5, "LC-ωPBE-D3(BJ)": 66.2, "ωB97M-V in C-PCM": 67.3}, "range_over_the_methods_kJ_per_mol": 5.0, "that_range_as_percent_of_ωB97M-V's_barrier": 8, "by_ωB97M-V_it_runs": "from the reactants' complex to saddle 1", "its_parts_by_ωB97M-V_kJ_per_mol": {"energy_in_a_vacuum": 103.1, "the_continuum": -51.1, "zero_point_energy": 1.8, "thermal_enthalpy": -6.5, "minus_T_times_entropy": 16.7}, "the_same_rise_by_the_structures'_B3LYP-D4_kJ_per_mol": 81.8}, "rates": [{"celsius": 25, "barrier_by_ωB97M-V_kJ_per_mol": 64.0, "log10_of_the_rate_per_second_with_1_mol_per_L_of_etchant_with_its_parts_together": {"ωB97M-V": 1.6, "PBE0-D3(BJ)": 0.7, "r²SCAN-D4": 1.3, "LC-ωPBE-D3(BJ)": 1.2, "ωB97M-V in C-PCM": 1.0}}, {"celsius": 80, "barrier_by_ωB97M-V_kJ_per_mol": 66.0, "log10_of_the_rate_per_second_with_1_mol_per_L_of_etchant_with_its_parts_together": {"ωB97M-V": 3.1, "PBE0-D3(BJ)": 2.4, "r²SCAN-D4": 2.9, "LC-ωPBE-D3(BJ)": 2.8, "ωB97M-V in C-PCM": 2.6}}], "net_reaction": {"about": "That bond's reaction with the neutral reagent, between separate molecules in the continuum with no explicit water, each at 1 mol/L but for water, which is pure. Against eight measured equilibria, ωB97M-V's net reactions are 28 kJ/mol (109%) too favourable for the four in which HF replaces a borate's OH, and 6 (47%) off on average for the rest.", "smiles": "O + O[Si](O[SiH3])(O[SiH3])O[SiH3] >> O[SiH3] + O[Si](O)(O[SiH3])O[SiH3]", "free_energy_at_25_C_kJ_per_mol": {"ωB97M-V": 3.9, "PBE0-D3(BJ)": 5.3, "r²SCAN-D4": 3.0, "LC-ωPBE-D3(BJ)": 7.3, "CCSD(T)": 6.0, "ωB97M-V in C-PCM": 4.2}, "energy_without_thermal_terms_by_ωB97M-V_kJ_per_mol": 19.4}, "starts_in_the_search": 8913, "series": ["Si–OSiH₃, with OH or OSiH₃ on the centre, in which what changes is the number of OSiH₃ groups on the centre", "Si(OSiH₃)₂R–OSiH₃, in which what changes is the group R on the centre", "Si(OH)–OSiH₃, with OSiH₃ or NHSiH₃ on the centre, in which what changes is the number of NHSiH₃ groups on the centre", "M(OSiH₃)₂(OH)–OSiH₃, in which what changes is the element M", "Si(OSiH₃)₂(OH)–OSiH₃ with each etchant"], "structures_ang": {"the separate cluster": ["O -2.136 1.673 -0.412", "Si -0.853 0.694 -0.181", "O -0.679 -0.334 -1.424", "Si -0.400 -1.881 -1.924", "O -1.164 -0.119 1.180", "Si -0.639 -0.753 2.608", "O 0.509 1.562 -0.025", "Si 2.131 1.660 -0.311", "H -2.162 2.243 -1.194", "H -0.120 -2.741 -0.749", "H 0.766 -1.879 -2.837", "H -1.598 -2.378 -2.639", "H -0.802 -2.225 2.562", "H 0.788 -0.408 2.813", "H -1.459 -0.191 3.706", "H 2.403 2.894 -1.083", "H 2.575 0.473 -1.080", "H 2.839 1.712 0.989"], "the reactants' complex": ["O 0.278 -0.968 -1.364", "Si 1.158 0.345 -1.366", "O 0.272 1.725 -1.446", "Si -1.056 2.476 -2.047", "O 2.064 0.472 0.001", "Si 3.224 1.369 0.740", "O 2.203 0.424 -2.634", "Si 3.480 -0.287 -3.380", "O -2.304 -1.050 -1.907", "C -0.758 2.069 1.975", "N -1.174 0.717 2.472", "C -1.913 -0.011 1.391", "C -2.065 0.878 3.666", "C 0.044 -0.068 2.857", "O 0.282 -2.835 0.496", "O 0.669 -2.828 -3.244", "O -2.393 -3.324 -0.247", "H -1.319 -0.969 -1.736", "H -2.219 2.257 -1.155", "H -0.768 3.929 -2.122", "H -1.376 1.969 -3.405", "H 2.744 2.754 0.966", "H 4.449 1.411 -0.098", "H 3.535 0.736 2.042", "H 3.068 -0.762 -4.723", "H 4.569 0.708 -3.528", "H 3.975 -1.437 -2.583", "H -2.380 -1.247 -2.852", "H -0.205 2.578 2.773", "H -0.122 1.935 1.094", "H -1.659 2.634 1.710", "H -2.227 -0.987 1.780", "H -2.786 0.585 1.102", "H -1.242 -0.147 0.537", "H -2.352 -0.118 4.023", "H -2.952 1.447 3.364", "H -1.511 1.419 4.444", "H 0.678 -0.176 1.972", "H -0.277 -1.052 3.220", "H 0.574 0.478 3.646", "H 0.887 -3.522 0.178", "H 0.341 -2.104 -0.190", "H -0.028 -3.479 -3.083", "H 0.527 -2.130 -2.545", "H -1.465 -3.253 0.071", "H -2.472 -2.563 -0.864"], "saddle 1": ["O 1.534 2.709 -1.662", "Si 0.629 1.523 -0.960", "O 1.136 0.897 0.459", "Si 1.426 1.230 2.037", "O -0.152 0.471 -1.938", "Si 0.098 -0.792 -2.959", "O -0.653 2.461 -0.447", "Si -2.054 3.058 -1.042", "O 2.575 0.288 -1.652", "C -2.354 0.033 1.722", "N -2.368 -1.309 1.054", "C -2.870 -1.158 -0.351", "C -0.978 -1.871 1.030", "C -3.268 -2.235 1.813", "O 4.662 -0.760 1.361", "O 2.736 -1.913 -0.286", "O 4.561 1.417 -0.393", "H 2.366 2.335 -1.995", "H 0.311 2.016 2.622", "H 1.549 -0.054 2.761", "H 2.681 2.007 2.175", "H 1.066 -0.457 -4.030", "H 0.532 -2.008 -2.238", "H -1.217 -1.068 -3.590", "H -2.576 4.057 -0.078", "H -1.840 3.719 -2.356", "H -3.065 1.986 -1.215", "H 2.777 0.199 -2.594", "H -1.710 0.704 1.144", "H -1.966 -0.088 2.740", "H -3.379 0.421 1.746", "H -3.888 -0.755 -0.315", "H -2.864 -2.145 -0.830", "H -2.206 -0.469 -0.881", "H -1.006 -2.848 0.532", "H -0.331 -1.180 0.480", "H -0.628 -1.977 2.063", "H -2.888 -2.329 2.837", "H -4.279 -1.810 1.818", "H -3.266 -3.211 1.313", "H 3.969 -1.265 0.876", "H 4.717 0.071 0.836", "H 2.637 -1.071 -0.856", "H 1.871 -2.036 0.130", "H 3.787 0.995 -0.905", "H 4.186 2.208 0.022"], "intermediate 1": ["O 1.162 -0.712 0.459", "Si 0.373 -1.280 -0.931", "O 1.620 -0.568 -1.926", "Si 2.941 0.347 -1.692", "O -0.863 -2.048 0.113", "Si -2.493 -2.049 0.012", "O -0.826 -0.369 -1.679", "Si -0.754 0.657 -2.962", "O 0.453 -3.831 1.826", "C -2.218 2.340 0.192", "N -1.248 2.605 1.304", "C -1.578 3.913 1.956", "C -1.339 1.503 2.316", "C 0.143 2.659 0.747", "O 3.349 -3.602 -1.377", "O 0.754 -2.794 -1.596", "O 3.045 -2.687 1.258", "H 0.634 -0.852 1.258", "H 2.641 1.635 -1.011", "H 3.989 -0.350 -0.899", "H 3.522 0.670 -3.024", "H -3.100 -0.727 0.308", "H -3.000 -3.011 1.028", "H -2.984 -2.498 -1.319", "H 0.096 1.844 -2.698", "H -0.284 -0.019 -4.196", "H -2.142 1.132 -3.192", "H 1.379 -3.538 1.693", "H -2.133 3.147 -0.544", "H -1.965 1.376 -0.261", "H -3.230 2.308 0.613", "H -1.504 4.706 1.202", "H -2.599 3.857 2.352", "H -0.862 4.089 2.767", "H -0.617 1.705 3.116", "H -1.104 0.556 1.819", "H -2.359 1.481 2.716", "H 0.186 3.452 -0.008", "H 0.376 1.688 0.300", "H 0.838 2.873 1.568", "H -0.067 -3.225 1.251", "H 3.363 -4.564 -1.488", "H 2.408 -3.338 -1.540", "H 0.203 -3.502 -1.232", "H 2.525 -1.892 1.014", "H 3.266 -3.085 0.385"], "saddle 2": ["O 3.303 1.291 -0.373", "Si 1.681 1.066 -0.599", "O 1.465 2.337 -1.673", "Si 0.457 3.596 -1.926", "O 1.242 -0.198 -1.561", "Si 1.061 -0.453 -3.173", "O 2.145 -0.681 0.871", "Si 2.394 -2.163 0.262", "O 0.600 1.525 0.544", "C -3.941 -1.317 -1.148", "N -2.804 -0.673 -0.417", "C -3.247 -0.293 0.963", "C -2.367 0.558 -1.153", "C -1.658 -1.635 -0.327", "O 0.142 -0.304 2.572", "O 3.627 0.103 2.937", "O 1.661 0.729 4.710", "H 3.672 0.615 0.214", "H 0.861 4.264 -3.188", "H -0.954 3.150 -2.058", "H 0.533 4.584 -0.819", "H -0.034 0.379 -3.730", "H 0.723 -1.883 -3.357", "H 2.318 -0.146 -3.900", "H 3.003 -3.049 1.303", "H 3.340 -2.177 -0.893", "H 1.149 -2.852 -0.182", "H 0.395 0.928 1.298", "H -4.769 -0.600 -1.206", "H -4.249 -2.212 -0.595", "H -3.600 -1.588 -2.154", "H -3.555 -1.203 1.492", "H -4.089 0.404 0.878", "H -2.406 0.182 1.480", "H -2.054 0.267 -2.163", "H -3.212 1.254 -1.201", "H -1.528 1.005 -0.610", "H -1.353 -1.909 -1.343", "H -1.991 -2.522 0.224", "H -0.832 -1.146 0.197", "H 0.558 0.039 3.393", "H 0.910 -0.618 2.021", "H 3.080 -0.200 2.151", "H 4.124 0.870 2.617", "H 2.447 0.526 4.139", "H 1.752 0.148 5.481"], "the products' complex": ["O 2.575 1.299 -2.244", "Si 1.656 0.188 -1.484", "O 2.219 -1.266 -1.948", "Si 2.485 -2.844 -1.568", "O 0.099 0.338 -2.005", "Si -0.876 -0.055 -3.281", "O 0.794 2.222 1.478", "Si 0.240 2.050 2.985", "O 1.701 0.267 0.125", "C -2.869 -2.441 1.762", "N -1.744 -1.866 0.956", "C -0.454 -2.033 1.702", "C -1.997 -0.407 0.716", "C -1.654 -2.582 -0.356", "O 2.797 3.824 0.858", "O -0.672 2.902 -0.624", "O 1.764 3.803 -1.697", "H 2.318 2.254 -2.101", "H 2.683 -2.994 -0.106", "H 3.699 -3.295 -2.287", "H 1.323 -3.660 -1.993", "H -0.758 -1.501 -3.584", "H -0.493 0.733 -4.477", "H -2.266 0.268 -2.889", "H -1.249 2.162 3.063", "H 0.790 3.089 3.909", "H 0.593 0.724 3.577", "H 1.320 1.052 0.669", "H -2.921 -1.906 2.717", "H -2.668 -3.506 1.930", "H -3.802 -2.312 1.200", "H -0.278 -3.105 1.855", "H -0.540 -1.516 2.665", "H 0.350 -1.589 1.106", "H -2.069 0.097 1.686", "H -1.164 -0.001 0.133", "H -2.937 -0.304 0.161", "H -0.812 -2.170 -0.919", "H -2.592 -2.431 -0.904", "H -1.490 -3.649 -0.162", "H 2.699 4.654 1.347", "H 2.037 3.241 1.166", "H -0.700 2.055 -1.099", "H -0.184 2.679 0.222", "H 2.214 3.930 -0.826", "H 0.835 3.601 -1.433"]}, "run_times": ["search by a learned potential (OrbMol-v2) plus a model of solvation (46 atoms): 1,104 s on 32 vCPUs (AMD EPYC).", "convergence of saddles, with the descents to their ends, by B3LYP-D4 in C-PCM water, in PySCF, 2 runs (46 atoms): 2,596 to 2,963 s each on 16 vCPUs (Intel Xeon).", "relaxation of the lowest candidates by B3LYP-D4 in C-PCM water, in PySCF, 3 runs (46 atoms): 1,677 to 1,966 s each on 16 vCPUs (AMD EPYC, Intel Xeon).", "vibrations by B3LYP-D4 in C-PCM water, in PySCF, 10 runs (46 atoms): 1,237 to 1,951 s each on 32 vCPUs (AMD EPYC).", "search by a learned potential (OrbMol-v2) plus a model of solvation, 3 runs (15 to 28 atoms): 133 to 2,044 s each on 16 vCPUs (AMD EPYC).", "relaxation of the lowest candidates by B3LYP-D4 in C-PCM water, in PySCF, 2 runs (18 to 28 atoms): 395 to 419 s each on 8 vCPUs (AMD EPYC).", "vibrations by B3LYP-D4 in C-PCM water, in PySCF, 3 runs (15 to 28 atoms): 145 to 659 s each on 16 vCPUs (AMD EPYC).", "search by a learned potential (OrbMol-v2) plus a model of solvation, 2 runs (3 to 6 atoms): 10 to 18 s each on 4 vCPUs (AMD EPYC).", "relaxation of the lowest candidates by B3LYP-D4 in C-PCM water, in PySCF, 3 runs (3 to 15 atoms): 17 to 315 s each on 4 vCPUs (AMD EPYC, Intel Xeon).", "vibrations by B3LYP-D4 in C-PCM water, in PySCF, 2 runs (3 to 6 atoms): 7 to 21 s each on 4 vCPUs (AMD EPYC).", "def2-TZVPD single points in PySCF, in four functionals in SMD water, and in ωB97M-V also in C-PCM and a vacuum, 5 runs (46 atoms): 1,109 to 1,329 s each on 16 vCPUs (AMD EPYC, Intel Xeon).", "def2-TZVPD single points in PySCF, in four functionals in SMD water, and in ωB97M-V also in C-PCM and a vacuum, 5 runs (3 to 28 atoms): 18 to 758 s each on 4 vCPUs (AMD EPYC)."]}